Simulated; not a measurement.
{"formula": "Y4GeTeS2", "space_group": "P2/m", "property": "band gap", "method": {"name": "HSE06, without phonons or spin–orbit coupling, but for the values that name the coupling", "program": "dft", "known_error": "In our tests HSE06 closed several narrow gaps, of up to 0.3 eV, and an optical one of 0.75 eV. A zero can also be false where the real crystal has a lower symmetry."}, "notes": ["The calculation keeps the crystal's symmetry, so it could miss a gap that needs orbitals or charges to order, or atoms to pair."], "values": {"band_gap_eV": 0.0, "band_gap_with_spin_orbit_eV": 0.0}, "structure": {"cell": {"a": 7.039, "b": 4.083, "c": 7.179, "beta": 109.34}, "sites": [["Y", "2m", 0.2704, 0, 0.7778], ["Y", "2n", 0.2553, 0.5, 0.2352], ["Ge", "1a", 0, 0, 0], ["Te", "1f", 0, 0.5, 0.5], ["S", "1e", 0.5, 0.5, 0], ["S", "1g", 0.5, 0, 0.5]], "relaxed_in": "r²SCAN", "starting_structure": "a calculated one from the Alexandria database"}, "ground_state": {"method": "r²SCAN", "program": "dft", "energy_above_hull_meV_per_atom": 58, "band_gap_eV": 0.0, "band_gap_with_spin_orbit_eV": 0.0, "magnetic_order": "none"}, "notes_on_the_results": {"notes": ["When HSE06 is made self-consistent with spin–orbit coupling, there is still no gap."]}, "run_times": {"this_property": ["HSE06 single point with band energies (8 atoms, 80 k-points, bands at 7 k-points): 18 s on 16 vCPUs (AMD EPYC).", "r²SCAN+SOC single point with band energies (8 atoms, 128 k-points, with a search for the band edges over many further k-points): 20 s on 16 vCPUs (AMD EPYC).", "HSE06+SOC single point with band energies (8 atoms, 80 k-points, bands at 2 k-points): 2.2 min on 16 vCPUs (AMD EPYC).", "Together these used 45 vCPU-minutes."]}}